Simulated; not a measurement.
{"formula": "BaCuO2", "space_group": "Cmcm", "property": "surface energy and band edges", "of": {"face": "(0 0 1)", "termination": "BaCuO2, with BaCuO2 at 2.01 Å beneath it as cut", "pattern": "1 of 2 that end so"}, "method": {"name": "r²SCAN on a slab, with HSE06 for the band edges that are marked so", "program": "dft", "known_error": "Magnets with a gap are untested, and on ten faces of other crystals ionisation energies were on average 0.8 eV too low in r²SCAN and 0.4 eV off in HSE06, and up to 1.7 and 1.1 too low."}, "notes": ["Those differ slightly, which adds to the error of any difference between the runs, and can by itself fail a check.", "The slab was started in the crystal's magnetic order, and no other was tried at the face.", "The band edges are the crystal's own, and leave out the face's states in the gap.", "The moments are sizes, for each element's outermost atoms, however deep those lie. Each is within a sphere whose radius is about 0.4 of its atom's shortest bond, so a change in that bond at the face changes the value by that alone.", "The cut breaks 12.2 Ba–O (2.83 Å) and 6.1 Cu–O (2.01 Å) bonds per nm², for the two new faces together.", "The slab's atoms weren't shaken in DFT, so any distortion that orders the orbitals at the face may have been missed. In our tests with a U on six faces whose ions have a choice of orbitals, shaking lowered two surface energies, by 12 and 23%.", "The slab is bare and stoichiometric. A learned potential (PET-OMat) chose its cut and starting positions, from which r²SCAN relaxed it, with its middle held. A reconstruction may have been missed.", "The remaining notes are on the crystal's structure and ground state.", "r²SCAN can choose the wrong magnetic order, or give one to a crystal that really has none."], "caution": "Some of these results are doubtful; see the notes after them.", "values": {"surface_energy_J_per_m2": 0.76, "ionisation_energy_eV": 3.6, "electron_affinity_eV": 2.62, "ionisation_energy_hse06_eV": 4.11, "electron_affinity_hse06_eV": 1.06, "gap_at_face_eV": 0.68, "empty_surface_states_below_conduction_bottom_eV": 0.31, "tensile_surface_stress_averaged_over_directions_N_per_m": 1.4, "outer_atoms_move_out_from_slab_middle_A": {"Ba": 0.01, "O": {"least": -0.14, "greatest": -0.04}, "Cu": -0.13}, "moment_within_spheres_of_topmost_atoms_μB": {"Cu": 0.37}, "their_moment_within_spheres_in_the_crystal_μB": {"Cu": 0.47}}, "structure": {"cell": {"a": 3.963, "b": 16.542, "c": 4.019}, "sites": [["Ba", "4c", 0, 0.1644, 0.25], ["Cu", "4c", 0, 0.4391, 0.25], ["O", "4c", 0, 0.3249, 0.25], ["O", "4c", 0, 0.5525, 0.25]], "relaxed_in": "r²SCAN", "starting_structure": "a calculated one from the Materials Project", "slab": {"atoms": 48, "thickness_A": 24.1, "surface_cell": {"a": 3.96, "b": 8.51, "gamma": 103.5}}}, "ground_state": {"method": "r²SCAN", "program": "dft", "energy_above_hull_meV_per_atom": 0, "magnetic_order": "antiferromagnetic"}, "notes_on_the_results": {"notes": ["HSE06 changes the step in potential across the face by 0.5 eV, far more than usual, so its band edges are less sure.", "Another cut of this face gives 0.75 J/m².", "The remaining notes are on the crystal's structure and ground state.", "Without a U, the gap in r²SCAN of a compound with moments on an open d shell can be several times too narrow."]}, "run_times": {"this_property": ["The learned potential PET-OMat, first guess at the structure, which DFT may not use (16 atoms): 7 s on 4 vCPUs (Intel Xeon).", "The learned potential PET-OMat, screening and relaxations of candidate slabs, 4 runs: from 39 s (at most 96 atoms, 1 face) to 3.3 min (at most 96 atoms, 13 faces) on 16 vCPUs (AMD EPYC), summing to 5.8 min.", "r²SCAN relaxation in a fixed cell, 2 runs (spin-polarised, cell with vacuum): 4 s (32 atoms, 18 k-points, 4 steps) and 9 s (64 atoms, 6 k-points, 11 steps) on one H100 GPU.", "r²SCAN relaxation in a fixed cell, 6 runs (spin-polarised, cell with vacuum): from 28 s (48 atoms, 18 k-points, 2 steps) to 2.2 min (96 atoms, 6 k-points, 6 steps) on 16 vCPUs (AMD EPYC), summing to 8.7 min.", "r²SCAN single point, 2 runs (spin-polarised, cell with vacuum): 4 s (32 atoms, 32 k-points) and 5 s (64 atoms, 12 k-points) on one H100 GPU.", "r²SCAN single point, 3 runs (16 atoms, spin-polarised): from 40 s (156 k-points) to 91 s (160 k-points) on 4 vCPUs, summing to 3.1 min.", "r²SCAN single point, 9 runs (spin-polarised, cell with vacuum): from 14 s (32 atoms, 10 k-points) to 2.0 min (48 atoms, 32 k-points) on 16 vCPUs (AMD EPYC), summing to 7.9 min.", "r²SCAN single point (96 atoms, 12 k-points, spin-polarised, cell with vacuum): 25 min on 16 vCPUs (AMD EPYC).", "r²SCAN single point with band energies, 5 runs (spin-polarised): from 10 s (16 atoms, 80 k-points, bands at 1 k-point) to 4.7 min (96 atoms, 12 k-points, bands at 17 k-points, cell with vacuum) on 16 vCPUs (AMD EPYC), summing to 12 min.", "r²SCAN single point with band energies (16 atoms, 36 k-points, bands at 1 k-point, spin-polarised): 18 s on 4 vCPUs (Intel Xeon).", "HSE06 single point with band energies (16 atoms, 36 k-points, bands at 4 k-points, spin-polarised): 38 s on 16 vCPUs (AMD EPYC).", "HSE06 single point (64 atoms, 4 k-points, spin-polarised, cell with vacuum): 90 min on 32 vCPUs (AMD EPYC).", "HSE06 single point, 3 runs (32 atoms, 10 k-points, spin-polarised, cell with vacuum): 35 to 48 min each on 16 vCPUs (AMD EPYC), summing to 2.2 h.", "HSE06 single point, with its SCF unconverged (32 atoms, 10 k-points, spin-polarised, cell with vacuum): 3.9 min on 16 vCPUs (AMD EPYC).", "Together these used 100 vCPU-hours and 23 s of an H100.", "These runs were for 4 cuts of its faces together."]}}